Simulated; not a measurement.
{"step": "N–H + H on an anion → bare N + H₂, in a cell of charge +1", "site": "a dangling bond on N, backed by two Si and one Ga", "place": "1.5 Å into the amorphous Si₃N₄ from interface 1, the Ga face, (0001), of GaN under Si₃N₄", "stack": "Si₃N₄ on the polar faces of GaN", "series": ["the step X–H + H on an anion → bare X + H₂, in a cell of charge +1 (X is the site's own atom), at the dangling bonds in a stack of Si₃N₄ on the polar faces of GaN", "X–H + H on an anion → bare X + H₂, in a cell of charge +1 (X is the site's own atom), at the dangling bond that H156 leaves in a stack of Si₃N₄ on the polar faces of Al₀.₂₅Ga₀.₇₅N, and in stacks of the same bonding, by the channel's share of Al"], "model": "The clean cell has 292 atoms and is 11.5 × 11.5 Å in the plane. It repeats 12 Å of GaN and 11 Å of amorphous Si₃N₄, with no vacuum. In the plane the GaN has r²SCAN's lattice constant (a = 3.184 Å). The film is one small network of about 3.0 g/cm³, which stands in for the glass. 10% of its atoms are H, which its band edges and permittivity leave out. Interface 1 has 13 Ga–N bonds to the film. Interface 2 has seven N–Si bonds to the film, with three threefold N atoms left unbonded to it. Both faces' bonding was chosen by counting electrons, to fill every bond and to offset the crystal's polarisation. In r²SCAN the highest filled level, which lies mostly on N in the film, is 0.4 eV over the channel's valence edge. The cell has one twofold N atom, five fourfold N atoms and one fivefold Si atom. The cell is one of 48 networks that were annealed by switching bonds under a model of springs, with 21 H atoms on chosen sorts of site. The learned potential PET-MAD relaxed the lowest, and r²SCAN chose among eight for a low energy, a clean gap, a small field in the channel and a usual density. The cell was aged until 47 anneals and pushes with PET-MAD proposed nothing that r²SCAN put 0.01 eV lower. r²SCAN then relaxed its atoms and its period. A real interface has many local structures, and this is only one.", "method": "Plane-wave PAW DFT in our DFT code, with waves that fade out about a cutoff of 510 eV and end at 561, the one k-point (¼, ¼, ¼) and 0.01 eV of Gaussian smearing. A model of springs sketched routes for this step, with its possible partners and the sides from which they meet. PET-MAD and another learned potential followed those, and proposed 7 routes. The meta-GGA r²SCAN took a single point at each one's top, and relaxed the ends of each, with all atoms free in a fixed lattice. It ran a climbing-image nudged elastic band of five inner images on 2 of them, and the one with about the lowest top is given, with a preference for the named bonds and for low ends. The values in the screened hybrid HSE06 and the double range-separated hybrid HISS are single points on r²SCAN's structures. A charge's periodic images are removed by this study's own solution of Komsa and Pasquarello's model for layered dielectrics. A band edge is the bulk's in the same functional, lined up by the potential in its layer. Every functional's start, top and end were solved with a search for lower electronic states. This is one step at one site of one model, and another mechanism can be lower. The energies have no vibrations, tunnelling or temperature.", "known_errors": "Against 10 measured activation energies of H₂'s reaction with dangling bonds and of the H's loss, with zero-point terms, HSE06 was 0.35 eV off on average (16% of their size). That missed our marks, but beat predicting no change between like cases. The others' mean misses were: HISS 0.36 eV (17%), r²SCAN 0.39 eV (18%). At the Si and Ge of a channel, its barriers counted from H₂ in the gas were on average 0.33 eV too low (21%), and its energies to free an H atom 0.48 eV too high (18%). Some of the measured barriers count from H₂ dissolved in the oxide, which could move that first error by 0.1 eV (6%) either way. Those are all in Si, SiGe, SiC or SiO₂, and no other material's, passivant's or step's energy was checked. This stack's HSE06 barrier for holes from amorphous Si₃N₄ into GaN, at its (0001) face, is 0.10 eV (23%) over the median of 4 laboratories' measurements, which span 1.6 eV. This stack's HSE06 barrier for holes from GaN into amorphous Si₃N₄, at its (000-1) face, is 0.51 eV (11% of the latter layer's calculated gap) under the median of 2 laboratories' measurements. At the nitride's K centre (a dangling bond on Si with three N behind it), HSE06 had the neutral's spin on that Si, as measured, at 6 of 6 sites, and the measured negative U at 2 of 6 sites (with no value at 1). The mean of its two levels was 1.22 eV too low (27% of the gap). This is no independent check. In 162 cases drawn at random, a wider search from another seed found a top over 0.1 eV lower in r²SCAN for 11, by up to 1.05 eV (65% of its barrier). In 124 cases, VASP's r²SCAN barrier on the same structures differed by 0.01 eV on average (0.9%).", "notes": ["The hybrids' values are single points on r²SCAN's path.", "In r²SCAN another route's start, with the reactants placed otherwise, lies 0.40 eV under this one's, so the barrier from there is that much higher.", "In HSE06 and r²SCAN the top has a hole in the stack's own bands, or on atoms further from the site. Its energy then may depend on this thin cell, so no barrier or reaction energy uses it.", "In HSE06 the end has a hole in the stack's own bands, or on atoms further from the site. Its energy then may depend on this thin cell, so no barrier or reaction energy uses it.", "In HISS the top has spin or a change of bonds elsewhere in the stack. Its energy then depends on this thin cell, so no barrier or reaction energy uses it.", "In HISS the end has spin or a change of bonds elsewhere in the stack. Its energy then depends on this thin cell, so no barrier or reaction energy uses it.", "In r²SCAN the end has two holes in the stack's own bands, or on atoms further from the site. Its energy then may depend on this thin cell, so no barrier or reaction energy uses it."], "conventions": "The reaction energy is the end's less the start's. Each is this route's own local minimum, with the reactants or the products side by side, and their lowest form can lie well under it. Atoms keep their numbers in the clean stack, but for added ones and the site's own H, which follow those, and z runs across the layers. Each near atom is given in one periodic image, so a bond may cross the cell's edge. An IAO charge is an atom's charge in our DFT code's intrinsic atomic orbitals. This thin cell's gap is wider than the bulk's, so it can hold a carrier on atoms that it would leave in a thick layer.", "bonds_in_r²SCAN": {"broken": ["N155–H293", "N289–H294"], "formed": ["H293–H294"]}, "paths": {"r²SCAN": {"note": "These energies are of the electronic state that the band followed. With the atoms unmoved, the search for lower states lowered the top by 0.25 eV and the end by 0.16 eV. Only the start, top and end were searched.", "distance_along_it_angstrom": [0.0, 0.74, 1.46, 2.31, 3.14, 4.02, 4.99], "uncorrected_energy_eV": [0.0, 0.24, 0.05, 1.02, 4.32, 3.82, 3.63], "lengths_angstrom": {"N155–H293": [1.05, 1.58, 2.17, 2.37, 2.43, 2.67, 3.02], "N289–H294": [1.03, 1.03, 1.03, 1.08, 2.0, 2.25, 2.51], "H293–H294": [2.88, 2.88, 2.8, 1.86, 0.9, 0.75, 0.74]}}}, "hydrogen's_vibrations_in_r²SCAN": {"moving_atoms_with_all_others_held": ["H293", "H294"], "harmonic_modes_per_cm": {"start": [947, 1067, 1104, 1264, 2833, 3174], "top": ["801i", 522, 646, 1097, 1170, 1860], "end": [368, 433, 501, 655, 771, 4353]}, "zero_point_energy_to_add_eV": {"barrier": {"H": -0.316, "D": -0.223}, "reverse_barrier": {"H": -0.111, "D": -0.078}, "reaction_energy": {"H": -0.205, "D": -0.145}}}, "electrons_in_HSE06": {"gap of GaN, eV": 3.21, "start": {"iao_charges": {"H293": 0.32, "H294": 0.32, "N155": -0.91, "N289": -0.91}}, "top": {"iao_charges": {"H293": 0.17, "H294": -0.06, "N155": -1.01, "N289": -0.94}, "hirshfeld_spins": {"N5": 0.33, "N289": 0.31, "N261": 0.19, "N242": 0.18}}, "end": {"iao_charges": {"H293": 0.0, "H294": 0.02, "N155": -1.01, "N289": -1.11}, "hirshfeld_spins": {"N1": 0.58, "N261": -0.4, "N281": -0.21}}}, "ends_in_r²SCAN": {"start": [{"atom": "H293", "bonds_angstrom": {"N155": 1.047}}, {"atom": "H294", "bonds_angstrom": {"N289": 1.029}}, {"atom": "N155", "bonds_angstrom": {"H293": 1.047, "Si215": 1.767, "Si231": 1.911, "Ga150": 2.181}, "bond_angles_degrees": [84.2, 102.6, 107.4, 112.8, 121.3, 127.8]}, {"atom": "N289", "bonds_angstrom": {"H294": 1.029, "Si215": 1.786, "Si202": 1.822, "Si217": 1.967}, "bond_angles_degrees": [91.9, 94.8, 106.1, 108.6, 110.2, 134.9]}], "end": [{"atom": "H293", "bonds_angstrom": {"H294": 0.742}}, {"atom": "H294", "bonds_angstrom": {"H293": 0.742}}, {"atom": "N155", "bonds_angstrom": {"Si215": 1.721, "Si231": 1.775, "Ga150": 1.98}, "bond_angles_degrees": [87.6, 128.1, 131.6]}, {"atom": "N289", "bonds_angstrom": {"Si215": 1.718, "Si202": 1.731, "Si217": 1.765}, "bond_angles_degrees": [112.6, 113.5, 133.8]}]}, "near_atoms_in_r²SCAN_angstrom": {"start": {"H294": [-1.1, 0.3, 0.41], "H293": [0.84, 0.45, -1.7], "N289": [-1.74, -0.28, -0.14], "N242": [2.15, 0.12, -0.46], "Si215": [-1.53, 0.67, -1.65], "Si202": [-1.42, -2.0, 0.35], "N155": [0.11, 0.96, -2.25], "N262": [-0.01, -2.69, -0.27], "Si228": [-1.13, -0.16, 2.81], "N278": [-1.71, 2.28, -0.94], "N247": [-1.41, -1.75, 2.04], "Si231": [-0.11, 2.68, -1.45], "Si197": [2.61, -0.32, 1.17], "N280": [1.14, 2.79, -0.24], "Si194": [2.42, 1.76, 0.14], "N255": [1.8, -1.6, 1.81], "N270": [-2.09, 1.06, 2.05], "Si217": [-3.31, 0.38, 0.85], "N277": [2.38, 1.27, 1.86], "N282": [0.48, 0.15, 3.38], "N272": [-2.88, 0.84, -2.62], "H180": [-0.23, 3.1, 2.62], "N284": [-2.81, -2.77, -0.25], "Ga150": [0.65, 0.5, -4.31], "N241": [-4.31, 1.37, -0.24], "N267": [-4.26, -0.94, 1.42], "H159": [2.74, 2.49, -2.75], "N266": [0.0, 3.92, -2.6]}, "top, those over 0.1 Å from the start": {"H294": [0.0, 0.0, 0.0], "H293": [0.84, -0.04, -0.32], "N289": [-1.95, -0.36, -0.26], "N155": [0.01, 1.02, -2.34], "Si231": [-0.08, 2.59, -1.51], "Si197": [2.71, -0.29, 1.26], "Ga150": [0.62, 0.51, -4.17]}, "end, those over 0.1 Å from the start": {"H294": [-0.14, 0.89, 0.86], "H293": [0.26, 0.32, 0.59], "N289": [-1.98, -0.38, -0.28], "Si202": [-1.46, -1.92, 0.29], "N155": [0.0, 1.02, -2.34], "N278": [-1.65, 2.3, -0.83], "Si231": [-0.07, 2.59, -1.51], "Si217": [-3.22, 0.35, 0.75], "N272": [-2.88, 0.98, -2.58], "N284": [-2.78, -2.9, -0.23], "Ga150": [0.62, 0.51, -4.15]}}, "other_routes_in_r²SCAN": ["Its top lies 3.68 eV under the given one's, and in it N253–H293 also forms and H293–H294 doesn't change as named."], "run_times": ["r²SCAN relaxation in our DFT code (292 atoms): 60 s on 16 vCPUs (AMD EPYC).", "r²SCAN single point with a search for lower states in our DFT code, 6 runs (291 to 293 atoms): 124 to 8,021 s each on 16 vCPUs (AMD EPYC, Intel Xeon, Intel Xeon 6975P-C).", "sketches of the reaction's routes from a model of springs: 4 s on 2 vCPUs (AMD EPYC).", "searches for saddles and their ends with a learned potential, and not DFT (293 atoms): 176 s on one shared H100.", "r²SCAN single point in our DFT code, 7 runs (293 atoms): 56 to 278 s each on 16 vCPUs (AMD EPYC, AMD EPYC 9755, Intel Xeon, Intel Xeon 6975P-C).", "r²SCAN relaxation of a reaction's end in our DFT code, 15 runs (291 to 293 atoms): 120 to 473 s each on 16 vCPUs (AMD EPYC, AMD EPYC 9755, Intel Xeon).", "search of the reaction's routes with the learned potential PET-MAD (293 atoms): 1,181 s on 16 vCPUs (AMD EPYC).", "r²SCAN elastic band in our DFT code, 2 runs (293 atoms): 1,122 to 2,728 s each on 16 vCPUs (AMD EPYC, Intel Xeon).", "HSE06 single point with a search for lower states in our DFT code, 2 runs (292 to 293 atoms): 977 to 9,579 s each on 32 vCPUs (AMD EPYC, Intel Xeon).", "HSE06 single point with a search for lower states in our DFT code, 4 runs (291 to 293 atoms): 39 to 647 s each on one H100.", "HISS single point with a search for lower states in our DFT code, 5 runs (291 to 293 atoms): 53 to 215 s each on one H100.", "HISS single point with a search for lower states in our DFT code (292 atoms): 1,128 s on 32 vCPUs (Intel Xeon).", "r²SCAN displacements of hydrogen in our DFT code, 3 runs (293 atoms): 516 to 568 s each on 16 vCPUs (Intel Xeon)."]}